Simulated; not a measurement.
{"series": "Co(acac)3* + H* → Co(acac)2* + Hacac* (Hacac is acetylacetone (enol), C5H8O2) (acac is acetylacetonate, C5H7O2), on the clean faces of conductors", "what_changes": "the face", "about": "These values are gathered from the members' own records, and the series may have further members that aren't given here. A pair of members is compared in the methods that have both. The methods disagree on it if two put it in opposite orders, each by more than any stated margin, and it's otherwise too close to tell if one is within that margin. Signs are counted likewise. A percentage is null where the mean size is within the margin. Agreement between methods doesn't show that they're right.", "quantities": [{"quantity": "the reaction's energy, in eV", "methods_and_checks": ["Plane-wave PAW DFT. rev-vdW-DF2 made the structures and vibrations, from starts that learned potentials proposed, and r²SCAN+rVV10, optB88-vdW and RPBE are single points on those structures. optB88-vdW is close kin to rev-vdW-DF2, so their agreement shows little, and RPBE has no dispersion, so it binds large fragments too weakly. A star marks what is adsorbed. Each fragment is alone in its cell on a clean face, where a film that grows is crowded and rough. Energies are electronic, with no zero-point energy unless they say so. Against 9 binding energies of H, O and small molecules on Ru, Rh and Ir, derived from measurements, the mean absolute error was 0.33 eV (29% of the mean size) in rev-vdW-DF2, 0.49 (43%) in r²SCAN+rVV10, 0.33 (29%) in optB88-vdW and 0.29 (25%) in RPBE. In rev-vdW-DF2, all of them were too strong. RPBE's error is mostly that of NH₃ and two alkanes, which it binds too weakly or not at all. In rev-vdW-DF2, 7 differences between them of over 0.2 eV (0.61 on average) were 25% off, and 100% had the right sign. So rev-vdW-DF2 missed our pass mark (0.2 eV and 25%, with differences under 50% off and 85% right in sign). Trends between faces are barely tested. No measured case had a halogen, a precursor or a large ligand, or was on Mo or a compound. In all 26 whole reactions that were checked against tabulated enthalpies (of metal halides, carbonyls and RuO₄), all four methods put the way from the gaseous precursor to the film too far uphill, by a mean 1.6 to 1.9 eV a molecule (47% to 57% of the mean size). Their spread doesn't show this error, and how it's shared among the steps is unknown."], "members": [{"member": "Co(0001)", "note": "Co(acac)3* changes the cell's moment by +0.1 μB in rev-vdW-DF2, but by +2.8 in r²SCAN+rVV10, so their magnetic states may differ. Co(acac)2* changes the cell's moment by -1.5 μB in rev-vdW-DF2, but by +0.7 in r²SCAN+rVV10, so their magnetic states may differ.", "rev-vdW-DF2": 0.15, "r²SCAN+rVV10": 0.81, "optB88-vdW": 0.28, "RPBE": 0.54}, {"member": "CoAl(110)", "note": "Co(acac)3* is taken as it lands from the gas, with no full bond from its Co to the slab. A form with one may be much lower, and may be the one in which it lands on another face. Co(acac)2* has a moment, but r²SCAN+rVV10 would make the whole slab a magnet. So that method ran without spin, and its energy includes rev-vdW-DF2's change with spin, of -0.01 eV. Co(acac)2* had the program's warning on its electronic state: unconfirmed state.", "rev-vdW-DF2": -1.06, "r²SCAN+rVV10": -0.9, "optB88-vdW": -0.8, "RPBE": -0.26}, {"member": "CoSi(100)", "note": "Co(acac)3* is taken as it lands from the gas, with no full bond from its Co to the slab. A form with one may be much lower, and may be the one in which it lands on another face.", "rev-vdW-DF2": -1.44, "r²SCAN+rVV10": -1.13, "optB88-vdW": -1.31, "RPBE": -0.98}, {"member": "CoSi₂(110)", "note": "Co(acac)3* is taken as it lands from the gas, with no full bond from its Co to the slab. A form with one may be much lower, and may be the one in which it lands on another face.", "rev-vdW-DF2": -1.74, "r²SCAN+rVV10": -1.49, "optB88-vdW": -1.65, "RPBE": -1.38}, {"member": "CoSi₂(111)", "note": "Co(acac)3* is taken as it lands from the gas, with no full bond from its Co to the slab. A form with one may be much lower, and may be the one in which it lands on another face.", "rev-vdW-DF2": -0.86, "r²SCAN+rVV10": -0.84, "optB88-vdW": -0.6, "RPBE": -0.02}], "agreement": {"margin": 0.05, "all methods but RPBE": {"on_each_member's_sign": {"agree": 5, "disagree": 0}, "on_each_pair's_order": {"agree": 10, "disagree": 0}}, "all methods": {"on_each_member's_sign": {"agree": 4, "disagree": 0, "too_close_to_tell": 1}, "on_each_pair's_order": {"agree": 10, "disagree": 0}}, "r²SCAN+rVV10 against rev-vdW-DF2": {"on_each_member's_sign": {"agree": 5, "disagree": 0}, "on_each_pair's_order": {"agree": 10, "disagree": 0}, "mean_difference": 0.28, "mean_absolute_difference_as_percent_of_the_mean_size": 26.7, "mean_absolute_difference_in_changes_between_members_as_percent_of_their_mean_size": 32.8}, "optB88-vdW against rev-vdW-DF2": {"on_each_member's_sign": {"agree": 5, "disagree": 0}, "on_each_pair's_order": {"agree": 10, "disagree": 0}, "mean_difference": 0.174, "mean_absolute_difference_as_percent_of_the_mean_size": 16.6, "mean_absolute_difference_in_changes_between_members_as_percent_of_their_mean_size": 10.8}, "RPBE against rev-vdW-DF2": {"on_each_member's_sign": {"agree": 4, "disagree": 0, "too_close_to_tell": 1}, "on_each_pair's_order": {"agree": 10, "disagree": 0}, "mean_difference": 0.57, "mean_absolute_difference_as_percent_of_the_mean_size": 54.3, "mean_absolute_difference_in_changes_between_members_as_percent_of_their_mean_size": 31.4}}}, {"quantity": "the barrier, as the rise from the reactants to the highest of them, the top and the products, in eV", "methods_and_checks": ["Plane-wave PAW DFT. rev-vdW-DF2 made the structures and vibrations, from starts that learned potentials proposed, and r²SCAN+rVV10, optB88-vdW and RPBE are single points on those structures. optB88-vdW is close kin to rev-vdW-DF2, so their agreement shows little, and RPBE has no dispersion, so it binds large fragments too weakly. A star marks what is adsorbed. Each fragment is alone in its cell on a clean face, where a film that grows is crowded and rough. Energies are electronic, with no zero-point energy unless they say so. Against 15 barriers of small molecules on Ru, Rh, Ir and NiAl, derived from measurements (three are those of functionals that match molecular beams, one of them RPBE), the mean absolute error was 0.41 eV (46% of the mean size) in rev-vdW-DF2, 0.50 (55%) in r²SCAN+rVV10, 0.35 (39%) in optB88-vdW and 0.16 (18%) in RPBE. On average rev-vdW-DF2 put the 7 from the gas 0.56 eV (77%) too low, the 5 splittings on the surface 0.29 eV (31%) too low and the 3 recombinations 0.28 eV (22%) too high. In rev-vdW-DF2, 29 differences between them of over 0.2 eV (0.87 on average) were 58% off, and 86% had the right sign. So rev-vdW-DF2 missed our pass mark (0.2 eV and 25%, with differences under 50% off and 85% right in sign). RPBE met it. Trends between faces are barely tested. No measured case had a halogen, a precursor or a large ligand, or was on Mo or a silicide. In all 26 whole reactions that were checked against tabulated enthalpies (of metal halides, carbonyls and RuO₄), all four methods put the way from the gaseous precursor to the film too far uphill, by a mean 1.6 to 1.9 eV a molecule (47% to 57% of the mean size). Their spread doesn't show this error, and how it's shared among the steps is unknown."], "members": [{"member": "Co(0001)", "note": "On the lowest proposed path DFT couldn't converge this step's saddle, so the barrier is only an estimate, which may be too high or too low. Co(acac)3* changes the cell's moment by +0.1 μB in rev-vdW-DF2, but by +2.8 in r²SCAN+rVV10, so their magnetic states may differ. Co(acac)2* changes the cell's moment by -1.5 μB in rev-vdW-DF2, but by +0.7 in r²SCAN+rVV10, so their magnetic states may differ. The top changes the cell's moment by -0.8 μB in rev-vdW-DF2, but by +2.9 in r²SCAN+rVV10, so their magnetic states may differ. ", "rev-vdW-DF2": 1.68, "r²SCAN+rVV10": 1.77, "optB88-vdW": 1.67, "RPBE": 1.51}, {"member": "CoAl(110)", "note": "Co(acac)3* is taken as it lands from the gas, with no full bond from its Co to the slab. A form with one may be much lower, and may be the one in which it lands on another face. Co(acac)2* has a moment, but r²SCAN+rVV10 would make the whole slab a magnet. So that method ran without spin, and its energy includes rev-vdW-DF2's change with spin, of -0.01 eV. Co(acac)2* had the program's warning on its electronic state: unconfirmed state. The top has a moment, but r²SCAN+rVV10 would make the whole slab a magnet. So that method ran without spin, and its energy includes rev-vdW-DF2's change with spin, of -0.23 eV. The minimum just before the top, with the reactants side by side, lies 0.23 eV below them apart, so the barrier from there is that much higher.", "rev-vdW-DF2": 1.6, "optB88-vdW": 1.6, "RPBE": 1.33}, {"member": "CoSi(100)", "note": "Co(acac)3* is taken as it lands from the gas, with no full bond from its Co to the slab. A form with one may be much lower, and may be the one in which it lands on another face. The top has a moment, but r²SCAN+rVV10 would make the whole slab a magnet. So that method ran without spin, and its energy includes rev-vdW-DF2's change with spin, of -0.00 eV. ", "rev-vdW-DF2": 0.96, "r²SCAN+rVV10": 1.09, "optB88-vdW": 1.02, "RPBE": 1.01}, {"member": "CoSi₂(110)", "note": "On the lowest proposed path DFT couldn't converge this step's saddle, so the barrier is only an estimate, which may be too high or too low. Co(acac)3* is taken as it lands from the gas, with no full bond from its Co to the slab. A form with one may be much lower, and may be the one in which it lands on another face.", "rev-vdW-DF2": 1.05, "r²SCAN+rVV10": 1.03, "optB88-vdW": 1.01, "RPBE": 0.78}, {"member": "CoSi₂(111)", "note": "On the lowest proposed path DFT couldn't converge this step's saddle, so the barrier is only an estimate, which may be too high or too low. Co(acac)3* is taken as it lands from the gas, with no full bond from its Co to the slab. A form with one may be much lower, and may be the one in which it lands on another face. ", "r²SCAN+rVV10": 1.11, "optB88-vdW": 0.77, "RPBE": 0.35}]}]}